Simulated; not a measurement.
{"formula": "TaMoSb", "space_group": "P4/nmm", "property": "relaxed structure and formation energy", "method": {"name": "r²SCAN+rVV10", "program": "dft", "known_error": "On layered crystals in our tests, it missed measured formation enthalpies by 0.08 eV per atom and volumes by 1.9% on average. Its competing phases and elements may have used any of our builds. Put on one zero, their energies agreed within 0.13 meV per atom in nine of ten, but about one magnetic run in fifty ended in another state."}, "notes": ["A learned potential took the relaxation's first steps, and DFT finished it. No distortion of lower symmetry was looked for, except any that an order of spins or orbitals brings, so the crystal may be unstable against one.", "The values with spin–orbit coupling rest on a further run, with no atom moved. All the others leave it out.", "The hull is built from a list of measured and predicted phases of these elements, in the same method. Most of those were relaxed by a learned potential and then loosely by DFT, which in a few left the potential's cell as it was.", "In our tests the cohesive energies of 22 transition metals missed by 0.4 eV per atom on average, and a compound carries its elements' errors in proportion.", "The states at the Fermi level are averaged over about 0.1 eV.", "The formation energy is relative to bcc Ta, bcc Mo and rhombohedral Sb.", "Our list of phases has no other structure of this formula, so none was compared."], "values": {"formation_energy_eV_per_atom": -0.088, "energy_above_hull_meV_per_atom": 106, "cohesive_energy_eV_per_atom": 5.8, "band_gap_eV": 0.0, "states_at_fermi_level_per_eV_per_atom": 0.56, "unenhanced_sommerfeld_coefficient_mJ_per_K2_per_mol_of_atoms": 1.32, "density_g_per_cm3": 11.17, "volume_Å3_per_atom": 19.75, "magnetic_order": "none", "formation_energy_with_spin_orbit_eV_per_atom": -0.09, "band_gap_with_spin_orbit_eV": 0.0, "states_at_fermi_level_with_spin_orbit_per_eV_per_atom": 0.54, "dimensions_of_bonding": 2, "is_polar": false, "nearest_neighbours_Å": {"Ta–Mo": 2.78, "Mo–Sb": 2.83}, "neighbours": {"Ta": "5 Mo (4 at 2.78 and 1 at 3.14 Å), 8 Ta (4 at 2.88 and 4 at 3.33 Å) and 1 Sb at 3.04 Å", "Mo": "5 Ta (4 at 2.78 and 1 at 3.14 Å), 4 Sb at 2.83 Å and 4 Mo at 3.33 Å", "Sb": "4 Mo at 2.83 Å, 1 Ta at 3.04 Å and 4 Sb at 3.33 Å"}, "lowest_mixture_of_other_formulas": [{"formula": "TaMo2", "space_group": "I4/mmm", "share_of_atoms": 0.5, "formation_energy_eV_per_atom": -0.183, "structure_is_from": "OQMD"}, {"formula": "TaSb2", "space_group": "C2/m", "share_of_atoms": 0.5, "formation_energy_eV_per_atom": -0.203, "structure_is_from": "the Materials Project"}], "energy_above_that_mixture_meV_per_atom": 106}, "structure": {"origin_choice": 2, "cell": {"a": 3.329, "c": 10.694}, "sites": [["Ta", "2c", 0.25, 0.25, 0.0779], ["Mo", "2c", 0.25, 0.25, 0.7842], ["Sb", "2c", 0.25, 0.25, 0.3622]], "relaxed_in": "r²SCAN+rVV10", "before_relaxation": {"source": "a calculated one from the Alexandria database", "space_group": "P4/nmm", "origin_choice": 2, "cell": {"a": 3.346, "c": 10.799}, "sites": [["Ta", "2c", 0.25, 0.25, 0.0773], ["Mo", "2c", 0.25, 0.25, 0.7861], ["Sb", "2c", 0.25, 0.25, 0.3638]]}}, "notes_on_the_results": {"notes": ["The strongest bonds, judged by their lengths, form layers, and the shortest contact between those is Sb–Sb at 3.77 Å.", "No lower state came from starting with parallel or opposed spins."]}, "run_times": {"relaxation_and_ground_state": ["The learned potential PET-MAD, first guess at the structure, which DFT may not use (6 atoms): 13 s on 4 vCPUs (AMD EPYC).", "r²SCAN+rVV10 single point, 8 runs: from 8 s (6 atoms, 100 k-points, spin-polarised) to 37 s (12 atoms, 128 k-points, spin-polarised, light settings) on 4 vCPUs, summing to 2.4 min.", "r²SCAN+rVV10 single point, 2 runs (12 atoms, 128 k-points, spin-polarised, light settings): 7 to 9 s each on 16 vCPUs (AMD EPYC).", "r²SCAN+rVV10 relaxation (6 atoms, 324 k-points, 8 steps): 28 s on 4 vCPUs (Intel Xeon).", "r²SCAN+rVV10 relaxation (6 atoms, 726 k-points, 7 steps): 13 s on 16 vCPUs (AMD EPYC).", "r²SCAN+rVV10 single point with band energies (6 atoms, 392 k-points, bands at 198 k-points): 7 s on 16 vCPUs (AMD EPYC).", "r²SCAN+rVV10 single point with density of states (6 atoms, 144 k-points, 1,152-point k-mesh for the density of states): 19 s on 4 vCPUs (Intel Xeon).", "r²SCAN+rVV10+SOC single point with density of states (6 atoms, 144 k-points, 1,152-point k-mesh for the density of states): 13 s on 16 vCPUs (AMD EPYC).", "Together these used 26 vCPU-minutes."]}}